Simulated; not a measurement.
{"formula": "MgMo2Ir3", "space_group": "P4/mmm", "property": "plasma frequency and Fermi velocity", "method": {"name": "r²SCAN", "program": "The DFT code and BoltzTraP2 26.3.1", "known_error": "In our tests on 28 metals, its plasma frequencies missed the measured ones by 13% in the median and were mostly too high, most of all in the magnets Fe and FeSn, at 1.7 and 2.6 times the measured."}, "notes": ["BoltzTraP2 interpolated the bands from 1356 irreducible k-points. The sums over the Fermi surface are at 300 K, without spin–orbit coupling. The plasma frequency is Drude's, unscreened. All electrons are taken to have one mean free path λ, which isn't calculated. Correlations that make electrons heavier are left out."], "values": {"plasma_frequency_eV": 6.32, "rms_fermi_velocity_1e5_m_per_s": 6.15, "resistivity_times_mean_free_path_1e-16_ohm_m2": 8.15, "lowest_plasma_frequency_eV": 5.42, "highest_plasma_frequency_eV": 6.73, "resistivity_times_mean_free_path_along_best_axis_1e-16_ohm_m2": 7.41, "resistivity_times_mean_free_path_along_worst_axis_1e-16_ohm_m2": 10.2}, "structure": {"cell": {"a": 2.815, "c": 11.238}, "sites": [["Mg", "1a", 0, 0, 0], ["Mo", "2g", 0, 0, 0.3285], ["Ir", "1d", 0.5, 0.5, 0.5], ["Ir", "2h", 0.5, 0.5, 0.1699]], "relaxed_in": "r²SCAN", "starting_structure": "a calculated one from the Alexandria database"}, "ground_state": {"method": "r²SCAN", "program": "dft", "energy_above_hull_meV_per_atom": 19, "magnetic_order": "none"}, "notes_on_the_results": {"notes": ["The plasma frequency is 6.73 eV in the ab plane and 5.42 along c, with a root mean square of 6.32. On their own k-mesh, these sums have 0.60 states per eV and atom at the Fermi level.", "The resistivity times λ is 7.41 × 10⁻¹⁶ Ω m² in the ab plane and 10.2 along c, with a harmonic mean of 8.15."]}, "run_times": {"this_property": ["r²SCAN single point with band energies, 5 runs (6 atoms, 484 k-points): from 14 s (bands at 90 k-points) to 27 s (bands at 320 k-points) on 4 vCPUs (AMD EPYC), summing to 1.8 min.", "r²SCAN single point with band energies, 2 runs (6 atoms, 484 k-points): 7 s (bands at 540 k-points) and 12 s (bands at 1,356 k-points) on 16 vCPUs (AMD EPYC).", "BoltzTraP2, band interpolation and Boltzmann transport, 4 runs (6 atoms, 9 bands): from 21 s (90 irreducible k-points) to 45 s (1,356 irreducible k-points) on 4 vCPUs (AMD EPYC), summing to 2.0 min.", "Together these used 20 vCPU-minutes."]}}